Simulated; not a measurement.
{"step": "MoI4* → MoI3* + I*", "covered_by": "CH3*, 8 in the cell, or 7.1 a nm²", "face": "Mo(110)", "about": "Part of a network of reactions for the thermal atomic layer deposition of Mo on itself. The slab was cut from the crystal at rev-vdW-DF2's lattice (a = 3.149 Å), and is 6.7 Å thick, with its lowest 50% of atoms held. In rev-vdW-DF2's tests of this slab with Cl, CO and an adatom, a finer k-mesh than the energies' moved an energy of adsorption by up to 0.03 eV (1.5%), a wider cell (where the site was the same) by 0.02 eV (0.8%), and more held layers by 0.02 eV (0.9%), where the percentages are of those energies' mean size. ", "method": "Plane-wave PAW DFT in our DFT code. rev-vdW-DF2 made the structures and vibrations, from starts that learned potentials proposed, and r²SCAN+rVV10, optB88-vdW and RPBE are single points on those structures. optB88-vdW is close kin to rev-vdW-DF2, so their agreement shows little. RPBE has no dispersion, so it binds large fragments too weakly, to the slab and to each other. A star marks what is adsorbed. Energies are electronic, with no zero-point energy unless they say so. PET-MAD ran with D3 dispersion. The slab is Mo64, with its lowest 32 atoms held, in a cell of 1.12 nm² by 25 Å, with a dipole correction. Its k-mesh is 2×2 shifted for structures and 3×3 for energies, which are extrapolated from a Gaussian smearing of 0.2 eV. Each energy had a search for lower electronic states. rev-vdW-DF2's also tested for a magnet, and the other methods have spin only where it found one. In a bond or a structure the slab's atoms are marked (s) and the layer's (l), and z is from the slab's highest atom under the layer alone. Atoms count as bonded within 1.22 times the sum of their covalent radii plus 0.1 Å, and hollows of different stacking aren't told apart. Wavenumbers are with the slab held still, so by the reduced mass the stretch of a bond to one of its atoms is too low, by up to about half where that atom is much the lighter. The layer is held still too, so the stretch of a heavy atom's bond to one of its light atoms can be several times too low. The layer's copies are spectators, and whatever the equation names is added to them. Every structure has that same count, which stay whole on the slab but are arranged anew, and its energy is taken against the layer alone, as its own search arranged it, which needn't be the lowest way. What is added can squeeze the spectators into the rest of a small cell, which can cost more than on a wide face at this coverage. Only a metal atom that is added, bare or in a complex, may bond to spectators, and not if one of its ligands is their like. Any other bond to one counts as another species, and so as another step. Whether such a layer would form, or last at a process's temperature, isn't tested here. Each reactant and product is at its lowest found, in a cell of its own with the whole layer. But MoI4* was sought by landing the free molecule, so a lower form may lie behind a barrier. A path may pass through such a form, and the values still count from the given one.", "the_layer_alone_in_rev-vdW-DF2": {"copies_by_their_bonds": {"C to 2 Mo; H to 1 Mo": 3, "C to 3 Mo": 3, "C to 2 Mo": 2}}, "search": "The learned potential PET-MAD began 18 scans and 40 guesses with the bonds half made, tried tops in 48 further arrangements of the spectators, and refined the lowest. DFT tried 3 of its lowest paths, and a lower one may exist. Moves between sites, of the spectators too, are taken to be faster than the step.", "known_errors": ["Against 15 barriers of small molecules on Ru, Rh, Ir and NiAl, derived from measurements (three are those of functionals that match molecular beams, one of them RPBE), the mean absolute error was 0.41 eV (46% of the mean size) in rev-vdW-DF2, 0.50 (55%) in r²SCAN+rVV10, 0.35 (39%) in optB88-vdW and 0.16 (18%) in RPBE. On average rev-vdW-DF2 put the 7 from the gas 0.56 eV (77%) too low, the 5 splittings on the surface 0.29 eV (31%) too low and the 3 recombinations 0.28 eV (22%) too high. In rev-vdW-DF2, 29 differences between them of over 0.2 eV (0.87 on average) were 58% off, and 86% had the right sign. So rev-vdW-DF2 missed our pass mark (0.2 eV and 25%, with differences under 50% off and 85% right in sign). RPBE met it. Trends between faces are barely tested. No measured case had a halogen, a precursor or a large ligand, or was on Mo or a silicide.", "In all 26 whole reactions that were checked against tabulated enthalpies (of metal halides, carbonyls and RuO₄), all four methods put the way from the gaseous precursor to the film too far uphill, by a mean 1.6 to 1.9 eV a molecule (47% to 57% of the mean size). Their spread doesn't show this error, and how it's shared among the steps is unknown.", "That check is of clean faces. Among spectators only two values were checked, water's binding among O on Ru and CO's barrier to burning among O on Rh (with 0.44 of a layer, against the measured 0.5), and the mean absolute error was 0.18 eV (20% of the mean size) in rev-vdW-DF2, 0.33 (37%) in r²SCAN+rVV10, 0.18 (21%) in optB88-vdW and 0.27 (30%) in RPBE. These are too few for a pass.", "A lower arrangement may exist. A fragment that is no step's reactant has seldom had such a start.", "Of 161 random states and tops on covered faces, a search twice as long from another seed found one lower by over 0.1 eV for 29 (18%), by 1.12 eV at most, and only a higher one for 25. It found one for 1 of the 2 that had none.", "In 14 random cases with no spin in the narrower cells, VASP's r²SCAN+rVV10 gave the saddles' heights over their two ends within 0.008 eV of this program's on average (1.0% of their mean size), and 0.04 eV at worst."], "outcome": "The top is a saddle that was converged on DFT's forces, with a negative curvature along its mode. DFT relaxations from its two sides gave the structures before and after it. Those could stop at 0.05 eV/Å, so either may be a shelf and no true minimum.", "top_above_the_reactants_eV": {"covered": {"rev-vdW-DF2": 0.54, "r²SCAN+rVV10": 0.45, "optB88-vdW": 0.56, "RPBE": 0.58, "range": "0.13 eV, 24% of their mean size (0.11 eV without RPBE)"}}, "top_above_the_free_molecule_eV": {"covered": {"rev-vdW-DF2": -0.72, "r²SCAN+rVV10": -0.82, "optB88-vdW": -0.37, "RPBE": 2.59, "range": "3.41 eV, 303% of their mean size (0.45 eV without RPBE)", "signs": "differ, but only by RPBE's"}}, "entrance": "PET-MAD pressed the molecule through the layer onto the slab and lifted it off in several ways, and DFT relaxed only the highest point of the lowest one or two, with the height of its centre held and springs that keep its bonds from stretching far, which can raise it. A point whose layer then moved by over 0.8 Å is passed over, so the easiest way in may be lower. It lay 3.2 Å from the slab, and at -0.50 eV against the free molecule in rev-vdW-DF2. So no clear barrier over the gas was seen, but the potential may hide one further in. The layer moved by up to 0.8 Å in that relaxation, so a point further in may lie higher.", "rates": {"about": "By transition-state theory, at kT/h over the highest in free energy of the top and the two sides, with no tunnelling, diffusion or count of equivalent paths. Where two fragments meet, a constant is per site, and is to be multiplied by both coverages. The adsorbate's atoms vibrate harmonically on a rigid slab, with imaginary modes and those under 50 cm⁻¹ raised to that, which understates the entropy of what is loosely bound. They leave out the layer's own vibrations and the entropy of its arrangements. The products apart have no energy here, so no rise to them is counted.", "°C": [200, 300, 400], "forward": {"rev-vdW-DF2_zero_point_change_to_the_top_eV": -0.01, "rev-vdW-DF2_prefactor_over_the_top_at_300_°C_per_s": "3.3e+12", "log10_rate_constant_per_s": {"rev-vdW-DF2": [6.9, 7.9, 8.6], "r²SCAN+rVV10": [7.9, 8.7, 9.3], "optB88-vdW": [6.6, 7.7, 8.4], "RPBE": [6.5, 7.5, 8.3], "range": [1.4, 1.2, 1.0], "range_without_RPBE": [1.3, 1.0, 0.9]}}, "from_the_gas": {"about": "Of an ideal gas that is trapped at every collision, and then either leaves or takes this step, on 15 sites a nm². It assumes a free way to where the path begins, which may be a ready hole in the layer, so the real chance may be orders of magnitude lower.", "collisions_per_site_and_s_at_10_Pa": [3300.0, 3000.0, 2800.0], "log10_chance_per_collision_if_the_way_in_is_free": {"rev-vdW-DF2": [-0.3, -1.2, -1.9], "r²SCAN+rVV10": [0.0, -0.5, -1.2], "optB88-vdW": [-3.7, -4.2, -4.5], "RPBE": [-35.3, -30.3, -26.7], "range": [35.3, 29.8, 25.5], "range_without_RPBE": [3.7, 3.7, 3.3]}}}, "in_rev-vdW-DF2": {"apart": {"MoI4*": "Mo to 4 Mo; I to 2 Mo; I to 3 Mo"}, "along_the_path": {"before": {"eV_against_the_top_on_the_structures_mesh": -0.56, "parting_Mo1–I3_Å": 2.73, "bonded": "Mo to 4 Mo; I to 1 Mo; I to 3 Mo"}, "top": {"eV_against_the_top_on_the_structures_mesh": 0.0, "parting_Mo1–I3_Å": 3.4, "bonded": "Mo to 4 Mo; I to 3 Mo (×2)"}, "after": {"eV_against_the_top_on_the_structures_mesh": -0.05, "parting_Mo1–I3_Å": 3.79, "bonded": "Mo to 3 Mo; I to 3 Mo (×2); Mo to a spectator's H"}}, "at_the_top": {"bonds_to_the_slab_Å": {"Mo1–Mo(s)": [2.51, 2.75, 2.76, 3.29], "I3–Mo(s)": [2.78, 2.85, 2.88], "I4–Mo(s)": [2.85, 2.88, 3.17]}, "own_bonds_Å": {"Mo1–I2": 2.89, "Mo1–I3": 3.4, "Mo1–I4": 2.74, "Mo1–I5": 2.86}, "bader_charge_e": -0.92, "bader_charges_e": {"Mo1": 0.55, "I2": -0.47, "I3": -0.3, "I4": -0.25, "I5": -0.45}, "work_function_eV": {"the_layer_alone": 3.7, "with_it": 4.99}, "wavenumbers_cm-1": "16i 42 46 55 74 89 101 102 105 110 116 124 127 170 202", "to_the_nearest_spectators_Å": ["Mo1–H(l) 2.17", "I3–H(l) 2.67", "I5–H(l) 2.74"], "structure_Å": "Mo1 0.00 0.00 1.98; I2 0.80 -1.21 4.48; I3 -1.03 -3.23 2.24; I4 2.31 1.44 2.35; I5 -1.04 1.97 3.77; Mo(s) -0.69 -1.70 -0.07; Mo(s) -1.65 0.79 -0.09; Mo(s) 1.90 -1.70 -0.10; Mo(s) 1.03 0.87 -0.14; Mo(s) -2.67 -4.14 0.05; Mo(s) 0.17 -4.36 -0.08; Mo(s) 3.80 0.78 -0.02; Mo(s) 2.84 3.47 -0.03; H(l) -2.14 0.34 1.81; H(l) 0.71 -5.25 2.37; H(l) -3.19 2.25 2.10"}}, "notes": ["In RPBE the reactant lies above the free molecule at this structure, so barriers and rates from that state mean little there."], "doubts": ["Some of these results are doubtful; see the notes after them."], "notes_on_the_results": {"doubts": ["In rev-vdW-DF2 2 of 6 starts of MoI4* didn't stay as they were. The lowest of those bonded to a spectator, or changed or pushed off one, 0.52 eV below the given state, which may be short-lived."]}, "run_times": ["a search for a fragment's layers with the learned potential PET-MAD (128 atoms): 2,259 s on 16 vCPUs (AMD EPYC).", "anneals by molecular dynamics, and relaxations with a learned potential, and not DFT (96 atoms): 105 s on one shared H100.", "relaxations with a learned potential, and not DFT (96 atoms): 1 s on one shared H100.", "rev-vdW-DF2 relaxation of a slab in our DFT code, 5 runs (96 atoms): 73 to 318 s each on 16 vCPUs (AMD EPYC, Intel Xeon).", "rev-vdW-DF2 single point on a slab in our DFT code, with a search for lower electronic states, 3 runs (96 to 101 atoms): 22 to 505 s each on 16 vCPUs (AMD EPYC).", "a search for a fragment's poses with the learned potential PET-MAD (69 atoms): 410 s on 16 vCPUs (AMD EPYC).", "a search for a fragment's poses among spectators with the learned potential PET-MAD (101 atoms): 649 s on 16 vCPUs (AMD EPYC).", "a search for a step's saddles with the learned potential PET-MAD (101 atoms): 2,363 s on 16 vCPUs (AMD EPYC).", "rev-vdW-DF2 search for a saddle and its ends in our DFT code, with the learned potential PET-MAD choosing the steps (101 atoms): 2,329 s on 16 vCPUs (Intel Xeon).", "r²SCAN+rVV10 single point on a slab in our DFT code, with a search for lower electronic states, 2 runs (96 to 101 atoms): 133 to 590 s each on 16 vCPUs (AMD EPYC, Intel Xeon).", "optB88-vdW single point on a slab in our DFT code, with a search for lower electronic states, 2 runs (96 to 101 atoms): 44 to 184 s each on 16 vCPUs (AMD EPYC, Intel Xeon).", "RPBE single point on a slab in our DFT code, with a search for lower electronic states, 2 runs (96 to 101 atoms): 36 to 45 s each on 16 vCPUs (AMD EPYC).", "rev-vdW-DF2 force constants of an adsorbate by finite differences in our DFT code (101 atoms): 542 s on 16 vCPUs (AMD EPYC)."]}